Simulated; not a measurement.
{"series": "Permittivity and gap: perovskite BaTiO₃ with 4 Sr for Ba in 8 formula units, made neutral, with its cations in a quasi-random order, stress-free", "what_changes": "what makes it neutral", "about": "These values are gathered from the members' own records, and the series may have further members that aren't given here. A pair of members is compared in the methods that have both. The methods disagree on it if two put it in opposite orders, each by more than any stated margin, and it's otherwise too close to tell if one is within that margin. Signs are counted likewise. A percentage is null where the mean size is within the margin. Agreement between methods doesn't show that they're right.", "quantities": [{"quantity": "1000 over the mean static permittivity", "methods_and_checks": ["DFT in VASP at 0 K, in small ordered cells, from structures that the learned potential PET-MAD proposed. Each functional has its own relaxations. A ferroelectric cell's permittivity is that of one frozen domain. So a dopant or strain that makes it more polar can lower it here, and yet raise it at room temperature, by bringing the Curie point nearer. No such permittivity has a check against measurements. Of the checks against measurements that bear on such cells, r²SCAN+rVV10 passed 2 and missed 3, as the members' records say. It missed the check of changes with doping and alloying. A doped cell is one arrangement in one shape of cell, either of which can decide the sign of a change."], "members": [{"member": "4 Hf for Ti", "note": "As the cell repeats, its added Sr and Hf atoms form an endless network of sites under 4 Å apart. By formal charges, its ions' shifts give a polarisation in µC/cm² of 8.6 in r²SCAN+rVV10, 8.8 in PBEsol and 7.5 in the LDA. Its own record lists a doubt.", "r²SCAN+rVV10": 19.1, "PBEsol": 16.1, "LDA": 17.6}, {"member": "4 Zr for Ti", "note": "As the cell repeats, its added Sr and Zr atoms form an endless network of sites under 4 Å apart. By formal charges, its ions' shifts give a polarisation in µC/cm² of 13 in r²SCAN+rVV10, 14.4 in PBEsol and 12.4 in the LDA. Its own record lists a doubt.", "r²SCAN+rVV10": 16.4, "PBEsol": 14.4, "LDA": 15.9}], "agreement": {"margin": 0.4, "all methods": {"on_each_member's_sign": {"agree": 2, "disagree": 0}, "on_each_pair's_order": {"agree": 1, "disagree": 0}}, "PBEsol against r²SCAN+rVV10": {"on_each_member's_sign": {"agree": 2, "disagree": 0}, "on_each_pair's_order": {"agree": 1, "disagree": 0}, "mean_difference": -2.5, "mean_absolute_difference_as_percent_of_the_mean_size": 14.1, "mean_absolute_difference_in_changes_between_members_as_percent_of_their_mean_size": 37.0}, "LDA against r²SCAN+rVV10": {"on_each_member's_sign": {"agree": 2, "disagree": 0}, "on_each_pair's_order": {"agree": 1, "disagree": 0}, "mean_difference": -1.0, "mean_absolute_difference_as_percent_of_the_mean_size": 5.6, "mean_absolute_difference_in_changes_between_members_as_percent_of_their_mean_size": 37.0}}}, {"quantity": "the permittivity between fields of ±1 MV/cm along the most polarisable axis", "methods_and_checks": ["DFT in VASP at 0 K, in small ordered cells, from structures that the learned potential PET-MAD proposed. Each functional has its own relaxations. Of the checks against measurements that bear on such cells, r²SCAN+rVV10 passed none and missed 1, as the members' records say. A doped cell is one arrangement in one shape of cell, either of which can decide the sign of a change."], "members": [{"member": "4 Hf for Ti", "note": "As the cell repeats, its added Sr and Hf atoms form an endless network of sites under 4 Å apart. Its own record lists a doubt.", "r²SCAN+rVV10": 55.3, "PBEsol": 66.2, "LDA": 60.7}, {"member": "4 Zr for Ti", "note": "As the cell repeats, its added Sr and Zr atoms form an endless network of sites under 4 Å apart. The field switches it in the LDA. Its own record lists a doubt.", "r²SCAN+rVV10": 63.4, "PBEsol": 74.4, "LDA": 136.0}], "agreement": {"margin": 1.9, "all methods": {"on_each_member's_sign": {"agree": 2, "disagree": 0}, "on_each_pair's_order": {"agree": 1, "disagree": 0}}, "PBEsol against r²SCAN+rVV10": {"on_each_member's_sign": {"agree": 2, "disagree": 0}, "on_each_pair's_order": {"agree": 1, "disagree": 0}, "mean_difference": 11.0, "mean_absolute_difference_as_percent_of_the_mean_size": 18.4, "mean_absolute_difference_in_changes_between_members_as_percent_of_their_mean_size": 1.2}, "LDA against r²SCAN+rVV10": {"on_each_member's_sign": {"agree": 2, "disagree": 0}, "on_each_pair's_order": {"agree": 1, "disagree": 0}, "mean_difference": 39.0, "mean_absolute_difference_as_percent_of_the_mean_size": 65.7, "mean_absolute_difference_in_changes_between_members_as_percent_of_their_mean_size": 829.6}}}, {"quantity": "the gap, in eV", "methods_and_checks": ["DFT in VASP at 0 K, in small ordered cells, from structures that the learned potential PET-MAD proposed. Each functional has its own relaxations, but for the hybrids and any G₀W₀, which are on the r²SCAN+rVV10 structures. Of the checks against measurements that bear on such cells, HSE06 passed 1 and missed none, as the members' records say. A doped cell is one arrangement in one shape of cell, either of which can decide the sign of a change."], "members": [{"member": "4 Hf for Ti", "note": "As the cell repeats, its added Sr and Hf atoms form an endless network of sites under 4 Å apart. Its own record lists a doubt.", "r²SCAN+rVV10": 3.04, "PBEsol": 2.67, "LDA": 2.6, "HSE06": 4.19, "dielectric-dependent hybrid": 4.41}, {"member": "4 Zr for Ti", "note": "As the cell repeats, its added Sr and Zr atoms form an endless network of sites under 4 Å apart. Its own record lists a doubt.", "r²SCAN+rVV10": 3.04, "PBEsol": 2.65, "LDA": 2.59, "HSE06": 4.18, "dielectric-dependent hybrid": 4.38}], "agreement": {"margin": 0.02, "all methods": {"on_each_member's_sign": {"agree": 2, "disagree": 0}, "on_each_pair's_order": {"agree": 0, "disagree": 0, "too_close_to_tell": 1}}, "PBEsol against r²SCAN+rVV10": {"on_each_member's_sign": {"agree": 2, "disagree": 0}, "on_each_pair's_order": {"agree": 0, "disagree": 0, "too_close_to_tell": 1}, "mean_difference": -0.38, "mean_absolute_difference_as_percent_of_the_mean_size": 12.5, "mean_absolute_difference_in_changes_between_members_as_percent_of_their_mean_size": null}, "LDA against r²SCAN+rVV10": {"on_each_member's_sign": {"agree": 2, "disagree": 0}, "on_each_pair's_order": {"agree": 0, "disagree": 0, "too_close_to_tell": 1}, "mean_difference": -0.445, "mean_absolute_difference_as_percent_of_the_mean_size": 14.6, "mean_absolute_difference_in_changes_between_members_as_percent_of_their_mean_size": null}, "HSE06 against r²SCAN+rVV10": {"on_each_member's_sign": {"agree": 2, "disagree": 0}, "on_each_pair's_order": {"agree": 0, "disagree": 0, "too_close_to_tell": 1}, "mean_difference": 1.15, "mean_absolute_difference_as_percent_of_the_mean_size": 37.7, "mean_absolute_difference_in_changes_between_members_as_percent_of_their_mean_size": null}, "dielectric-dependent hybrid against r²SCAN+rVV10": {"on_each_member's_sign": {"agree": 2, "disagree": 0}, "on_each_pair's_order": {"agree": 0, "disagree": 0, "too_close_to_tell": 1}, "mean_difference": 1.35, "mean_absolute_difference_as_percent_of_the_mean_size": 44.6, "mean_absolute_difference_in_changes_between_members_as_percent_of_their_mean_size": null}}}]}